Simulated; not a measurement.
{"formula": "RbAgGa2Br8", "space_group": "P-3", "property": "electric field gradients and quadrupole couplings", "method": {"name": "r²SCAN+rVV10", "program": "dft", "known_error": "In our tests on 74 crystals, 83 quadrupole couplings of various elements lay typically 10% from the measured ones, and within 25% four times in five, though small ones can be far off."}, "notes": ["The gradients are for atoms at rest. Vzz is the tensor's principal value of largest size. A coupling is the size of eQVzz/h, for the isotope's tabulated quadrupole moment Q (Stone, IAEA, INDC(NDS)-0833, 2021). A site's number counts its element's sites in the structure's order.", "The remaining notes are on the crystal's structure and ground state.", "r²SCAN+rVV10 puts Cu's and Ag's filled d levels too high, so such a compound's gap is typically 1 to 2 eV too narrow, and can close."], "values": {"sites": {"Rb": {"Vzz_1e21_V_per_m2": 0.24, "asymmetry": 0.0, "isotope": "87Rb", "quadrupole_coupling_size_MHz": 0.764, "highest_NQR_line_MHz": 0.382}, "Ag": {"Vzz_1e21_V_per_m2": -1.09, "asymmetry": 0.0}, "Ga": {"Vzz_1e21_V_per_m2": -0.34, "asymmetry": 0.0, "isotope": "69Ga", "quadrupole_coupling_size_MHz": 1.4, "highest_NQR_line_MHz": 0.7}, "Br1": {"Vzz_1e21_V_per_m2": 37.1, "asymmetry": 0.0, "Vzz_axis": "along c (towards a neighbouring Ga)", "isotope": "79Br", "quadrupole_coupling_size_MHz": 277, "highest_NQR_line_MHz": 139}, "Br2": {"Vzz_1e21_V_per_m2": 36.9, "asymmetry": 0.19, "Vzz_axis": "towards a neighbouring Ga", "isotope": "79Br", "quadrupole_coupling_size_MHz": 275, "highest_NQR_line_MHz": 139}}}, "structure": {"cell": {"a": 6.679, "c": 9.625}, "sites": [["Rb", "1a", 0, 0, 0], ["Ag", "1b", 0, 0, 0.5], ["Ga", "2d", "1/3", "2/3", 0.2479], ["Br", "2d", "1/3", "2/3", 0.0054], ["Br", "6g", -0.0048, 0.3364, 0.3219]], "relaxed_in": "r²SCAN+rVV10", "starting_structure": "a calculated one from the Alexandria database"}, "ground_state": {"method": "r²SCAN+rVV10", "program": "dft", "energy_above_hull_meV_per_atom": 0, "magnetic_order": "none"}, "notes_on_the_results": {"notes": ["By Löwdin's projections, Br1's p orbital along the axis of Vzz holds 1.56 electrons, and the two across it 1.91 each on average; Br2's p orbital along the axis of Vzz holds 1.56 electrons, and the two across it 1.90 each on average. These counts move charge from anions to cations, so they compare only between sites with like neighbours, and to about 0.03 electron. In our tests such counts followed large changes of a gradient, but not always those of about 10%."]}, "run_times": {"this_property": ["r²SCAN+rVV10 single point with electric field gradients (12 atoms, 150 k-points): 8 s on 16 vCPUs (Intel Xeon).", "r²SCAN+rVV10 single point (12 atoms, 150 k-points): 7 s on 16 vCPUs (Intel Xeon).", "Together these used 4.0 vCPU-minutes."]}}